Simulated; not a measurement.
{"formula": "Sr4Ru3O12", "space_group": "Pmn2_1", "property": "band gap", "method": {"name": "HSE06, without phonons or spin–orbit coupling", "program": "dft", "known_error": "In our tests HSE06 and r²SCAN disagreed on which magnets are half-metals, as on Co₂MnSi and Co₂FeSi, and we have no test of one spin's gap against measurement."}, "notes": ["HSE06 exaggerates a metal's splitting of the spins, and can make a half-metal of one that really has no such gap, or no moments.", "The calculation keeps the crystal's symmetry, so it could miss a gap that needs orbitals or charges to order, or atoms to pair.", "Spin–orbit coupling, which is left out, can open a gap in a partly filled 4d or 5d shell.", "The remaining notes are on the crystal's structure and ground state.", "Without a U, r²SCAN can turn an insulating oxide or halide with moments into a metal.", "r²SCAN can give a metal moments that are too large, or that the real one lacks, and can choose the wrong order."], "caution": "The crystal's structure or ground state is in some doubt; see the notes after the results.", "values": {"band_gap_eV": 0.0, "gap_of_one_spin_eV": 1.33}, "structure": {"cell": {"a": 5.489, "b": 18.2, "c": 9.719}, "sites": [["Sr", "2a", 0, 0.0024, 0], ["Sr", "2a", 0, 0.1144, 0.3082], ["Sr", "2a", 0, 0.2597, 0.6613], ["Sr", "2a", 0, 0.3808, 0.9871], ["Sr", "2a", 0, 0.4969, 0.3335], ["Sr", "2a", 0, 0.6068, 0.0103], ["Sr", "2a", 0, 0.7534, 0.6617], ["Sr", "2a", 0, 0.8852, 0.3491], ["Ru", "2a", 0, 0.0618, 0.664], ["Ru", "2a", 0, 0.1877, 0.9923], ["Ru", "2a", 0, 0.3096, 0.3275], ["Ru", "2a", 0, 0.5591, 0.662], ["Ru", "2a", 0, 0.6842, 0.3228], ["Ru", "2a", 0, 0.8127, 0.9986], ["O", "2a", 0, 0.0189, 0.4902], ["O", "2a", 0, 0.1139, 0.8483], ["O", "2a", 0, 0.2615, 0.1373], ["O", "2a", 0, 0.3618, 0.4897], ["O", "2a", 0, 0.5072, 0.8217], ["O", "2a", 0, 0.6387, 0.5107], ["O", "2a", 0, 0.7281, 0.137], ["O", "2a", 0, 0.8859, 0.8703], ["O", "4b", 0.2402, 0.6218, 0.2681], ["O", "4b", 0.2426, 0.1359, 0.0801], ["O", "4b", 0.2457, 0.2387, 0.3888], ["O", "4b", 0.2473, 0.5104, 0.5744], ["O", "4b", 0.2485, 0.7553, 0.3895], ["O", "4b", 0.2476, 0.9926, 0.2281], ["O", "4b", 0.2489, 0.374, 0.2572], ["O", "4b", 0.2491, 0.8588, 0.1094]], "relaxed_in": "r²SCAN", "starting_structure": "a calculated one from the Materials Project"}, "ground_state": {"method": "r²SCAN", "program": "dft", "energy_above_hull_meV_per_atom": 12, "band_gap_eV": 0.0, "magnetic_order": "ferrimagnetic"}, "notes_on_the_results": {"notes": ["It is a half-metal in HSE06: the minority spin has a gap of 1.33 eV, with the Fermi level about 0.2 eV above the gap's lower edge.", "In r²SCAN it isn't a half-metal.", "The remaining notes are on the crystal's structure and ground state.", "The crystal's relaxation moved far from the starting structure.", "The crystal's relaxation began in space group Pnma with 76 atoms in the primitive cell, and didn't keep that symmetry.", "The ground state's Fermi level lies about 0.3 eV below a gap of about 0.4 eV, with 4 holes between them for every 76 atoms.", "The ground state leaves out spin–orbit coupling, which is strong on Ru, and can change or remove the moments, and with them the order and any gap."]}, "run_times": {"this_property": ["HSE06 single point with band energies, 2 runs (76 atoms, 6 k-points, bands at 3 k-points, spin-polarised): 3.4 to 15 min each on 32 vCPUs.", "PBEsol+U single point, 6 runs (76 atoms, 4 k-points, spin-polarised): 38 s to 1.7 min each on 4 vCPUs, summing to 6.0 min.", "PBEsol+U search for the lowest filling of the orbitals (76 atoms, 4 k-points, spin-polarised, light settings): 23 min on 16 vCPUs (Intel Xeon Platinum 8375C).", "Together these used 17 vCPU-hours."]}}